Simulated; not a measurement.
{"formula": "Li6AsP", "space_group": "P-6m2", "property": "spin–orbit splittings at the band edges", "method": {"name": "r²SCAN with spin–orbit coupling", "program": "dft", "known_error": "In our tests on 11 semiconductors with no atom heavier than tellurium, r²SCAN's split-off energies were typically 5% under the measured ones (in Carrier and Wei, arXiv:cond-mat/0403409), while its gaps are usually too narrow, and its spin splittings have had only one test against measurement (Sakano et al., arXiv:1205.3005)."}, "notes": ["The bands, and so the gap, were made self-consistent with spin–orbit coupling, with no atom moved."], "values": {"r²SCAN_gap_without_the_coupling_eV": 1.04, "r²SCAN_gap_with_the_coupling_eV": 0.97, "valence_top_at": "Γ", "conduction_bottom_at": "K", "valence_spin_splitting_meV": 0, "valence_spin_splitting_coefficient_α_eV_Å": "under 0.05", "conduction_spin_splitting_meV": 1}, "structure": {"cell": {"a": 4.291, "c": 7.664}, "sites": [["Li", "1a", 0, 0, 0], ["Li", "1b", 0, 0, 0.5], ["Li", "2h", "1/3", "2/3", 0.3376], ["Li", "2i", "2/3", "1/3", 0.1687], ["As", "1c", "1/3", "2/3", 0], ["P", "1f", "2/3", "1/3", 0.5]], "relaxed_in": "r²SCAN", "starting_structure": "a calculated one from the Open Quantum Materials Database"}, "ground_state": {"method": "r²SCAN", "program": "dft", "energy_above_hull_meV_per_atom": 3, "magnetic_order": "none"}, "notes_on_the_results": {"notes": ["Without the coupling, neither edge is a threefold level that lies clear of the other bands, so no split-off energy is given.", "Spins at the valence edge: the band's two branches lie within 1 meV of each other. Near Γ they have no splitting that is linear in k, or one with a coefficient under 0.05 eV Å.", "Spins at the conduction edge: the band's two branches lie within 1 meV of each other. The edge is a valley away from the k-points at which time reversal makes them meet, so it has no linear coefficient.", "The remaining notes are on the crystal's structure and ground state.", "At its size, the gap in r²SCAN is typically 20 to 40% too narrow, by our tests, and can be under half the real one."]}, "run_times": {"this_property": ["r²SCAN+SOC single point with band energies (8 atoms, 81 k-points, with a search for the band edges over many further k-points): 8 s on 16 vCPUs (Intel Xeon)."]}}